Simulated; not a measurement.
{"formula": "BaTc(PO4)2", "space_group": "C2/m", "property": "orbital make-up of the electronic states", "method": {"name": "r²SCAN, with Löwdin's projections of the states", "program": "our DFT code", "known_error": "In our tests on 61 crystals, our DFT code and VASP agreed within 0.05 eV on a centre and 1 point on a share nine times in ten, but another choice of orbitals often changes a share by 10 to 60% of itself, and typically moves a centre by 0.1 eV, or by 0.3 for an early metal's d and 0.7 for a metal's p."}, "notes": ["Our DFT code projects the states on free atoms' orbitals, made orthogonal by Löwdin's method, and our own script averages over energy, so counts and shares are approximate.", "A shell's centre is the mean energy of the middle 80% of its filled states, over all its element's atoms, and its marks are the means around their 10% and 90% points. Its count includes its share of the bonds, so a formally empty shell has one too.", "What a shell has below the lowest energy that is counted, as in the 2s bands of N, O and F, is left out, so its count can be short.", "Energies are from the valence-band top, and states are counted down to −12 eV, or −17 for Ba 5p. A shell may have gaps between its marks, so its centre is a mean and needn't be a level. Weight in a distant band can pull a mark far out, and the centre too.", "The shares of the highest filled and the lowest empty state are means over any states that are degenerate with them. Those within 0.3 eV can differ, since a flatter band nearby can outweigh that state.", "The rest of the states lies in shells that aren't named, such as most elements' outer s, or in no orbital, as between the atoms. Most metals' empty p shells aren't projected on, so their neighbours' counts and shares take in part of that weight.", "The empty d shell of Ba is projected on for the shares, and not for the counts.", "The d shell of Ba is wide enough to take in part of the neighbours' states, so its weight in the filled states can be too high.", "These states are calculated without spin–orbit coupling, which would split Ba 5p.", "The remaining notes are on the crystal's structure and ground state.", "r²SCAN can choose the wrong magnetic order, or give one to a crystal that really has none."], "caution": "The crystal's structure or ground state is in some doubt; see the notes after the results.", "values": {"filled_shells": {"Ba 5p": {"electrons_per_atom": 6.0, "centre_eV": -11.41, "lower_mark_eV": -11.5, "upper_mark_eV": -10.4}, "Tc 4d": {"electrons_per_atom": 4.7, "centre_eV": -3.5, "lower_mark_eV": -8.2, "upper_mark_eV": -0.3}, "P 3p": {"electrons_per_atom": 1.0, "centre_eV": -6.18, "lower_mark_eV": -7.9, "upper_mark_eV": -3.3}, "O 2p": {"electrons_per_atom": 5.0, "centre_eV": -4.02, "lower_mark_eV": -7.7, "upper_mark_eV": -1.7}}, "shares_within_0.3_eV_of_the_valence_band_top_percent": {"Tc 4d": 51, "O 2p": 46, "P 3p": 1, "the rest": 2}, "shares_within_0.3_eV_of_the_conduction_band_bottom_percent": {"Tc 4d": 81, "O 2p": 14, "P 3p": 2, "the rest": 3}, "shares_of_the_highest_filled_state_percent": {"O 2p": 50, "Tc 4d": 47, "the rest": 2}, "shares_of_the_lowest_empty_state_percent": {"Tc 4d": 82, "O 2p": 12, "P 3p": 1, "the rest": 5}}, "structure": {"cell": {"a": 8.194, "b": 5.236, "c": 7.821, "beta": 94.58}, "sites": [["Ba", "2a", 0, 0, 0], ["Tc", "2c", 0, 0, 0.5], ["P", "4i", 0.3705, 0, 0.7058], ["O", "4i", 0.2378, 0, 0.5573], ["O", "4i", 0.3139, 0, 0.8852], ["O", "8j", 0.0203, 0.2598, 0.3134]], "relaxed_in": "r²SCAN", "starting_structure": "a calculated one from the Open Quantum Materials Database"}, "ground_state": {"method": "r²SCAN", "program": "our DFT code", "energy_above_hull_meV_per_atom": 0, "magnetic_order": "antiferromagnetic"}, "notes_on_the_results": {"notes": ["The highest energy at which Ba 5p holds most of the states is −11.34 eV, and the next band begins 1.40 eV above that.", "The remaining notes are on the crystal's structure and ground state.", "Without a U, the gap in r²SCAN of a compound with moments on an open d shell can be several times too narrow."]}, "run_times": {"this_property": ["Our DFT code, r²SCAN single point with density of states, 2 runs (24 atoms, 96 k-points, 588-point k-mesh for the density of states, spin-polarised): 93 s to 1.7 min each on 16 vCPUs (AMD EPYC).", "Of these, the runs added for the analysis of the shells (methods run: r²SCAN) used 27 vCPU-minutes.", "Of these, the runs added for the analysis of the band edges (methods run: r²SCAN) used 25 vCPU-minutes.", "A calculation may also rest on runs that weren't added for it."]}}